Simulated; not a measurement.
{"formula": "TlSbTe2", "space_group": "R-3m", "property": "electric field gradients and quadrupole couplings", "method": {"name": "r²SCAN+rVV10", "program": "dft", "known_error": "In our tests on 74 crystals, 83 quadrupole couplings of various elements lay typically 10% from the measured ones, and within 25% four times in five, though small ones can be far off."}, "notes": ["The gradients are for atoms at rest. Vzz is the tensor's principal value of largest size. A coupling is the size of eQVzz/h, for the isotope's tabulated quadrupole moment Q (Stone, IAEA, INDC(NDS)-0833, 2021).", "Spin–orbit coupling is left out, which can move the gradients at and beside Tl, Sb and Te. In our tests it moved some heavy elements' by next to nothing, and Bi's in Bi₂Se₃ by over half.", "We haven't compared a gradient at Tl with measurement, so the known error doesn't cover it.", "The remaining notes are on the crystal's structure and ground state.", "The ground state's two gaps alone don't show whether spin–orbit coupling has inverted the bands.", "Without spin–orbit coupling, a narrow gap in r²SCAN+rVV10 of a compound of Sb, Te, Hg or Tl can be too wide as well as too narrow.", "With spin–orbit coupling a gap in r²SCAN+rVV10 is usually too narrow, unless the bands are inverted, so it needn't be nearer the real one than the gap without."], "caution": "The crystal's structure or ground state is in some doubt; see the notes after the results.", "values": {"sites": {"Tl": {"Vzz_1e21_V_per_m2": -5.07, "asymmetry": 0.0}, "Sb": {"Vzz_1e21_V_per_m2": -0.89, "asymmetry": 0.0, "Vzz_axis": "along c", "isotope": "121Sb", "quadrupole_coupling_size_MHz": 11.7, "highest_NQR_line_MHz": 3.52}, "Te": {"Vzz_1e21_V_per_m2": -1.4, "asymmetry": 0.0}}}, "structure": {"cell": {"a": 4.438, "c": 23.419}, "sites": [["Tl", "3a", 0, 0, 0], ["Sb", "3b", 0, 0, 0.5], ["Te", "6c", 0, 0, 0.2402]], "relaxed_in": "r²SCAN+rVV10", "starting_structure": "a measured one from the Crystallography Open Database"}, "ground_state": {"method": "r²SCAN+rVV10", "program": "dft", "energy_above_hull_meV_per_atom": 0, "magnetic_order": "none"}, "notes_on_the_results": {"notes": ["By Löwdin's projections, Sb's p orbital along the axis of Vzz holds 0.89 electrons, and the two across it 0.90 each on average. These counts move charge from anions to cations, so they compare only between sites with like neighbours, and to about 0.03 electron. In our tests an imbalance of under 0.2 electron followed the gradient poorly.", "The remaining notes are on the crystal's structure and ground state.", "Learned potentials relaxed some other structures of this formula and put them higher, and DFT didn't calculate them, so one may still be lower."]}, "run_times": {"this_property": ["r²SCAN+rVV10 single point with electric field gradients (4 atoms, 338 k-points): 6 s on 4 vCPUs (AMD EPYC).", "r²SCAN+rVV10 single point (4 atoms, 338 k-points): 9 s on 4 vCPUs (AMD EPYC).", "Together these used 60 vCPU-seconds."]}}